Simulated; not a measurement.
{"material": "amorphous SiO₂/largely crystalline HfO₂ with an oxide layer of 75% Mo and 25% Pb", "family": "dipole layers between amorphous silica and largely crystalline hafnia", "design": {"dopant": "Mo", "codopant": "Pb", "share": 25}, "added_cations_1e14_per_cm2": {"Mo": 5.44, "Pb": 1.81}, "method": "Learned potentials made this structure. NEP89 quenched the two films, and PET-MAD relaxed them, and then, with every mass set to 25 u, melted the middle of the stack at 5000 K, held it at 3200 K for 4.5 ps, cooled it to 1400 K in 9 ps and then to 100 K, and relaxed it. r²SCAN at 500 eV (PAW, Γ point, dipole correction) then relaxed it for up to 12 steps, towards 0.12 eV/Å. Atoms tagged 0 stayed where the potentials put them, and those tagged 2 moved as one body. The undoped stacks' and crystalline oxides' values were calculated beforehand in the DFT code, with the same PAW files. A threshold shift is the vacuum step of a blank, which is the same stack with a layer of HfO₂, less this stack's.", "check_against_measurements": "This method missed its check: for six elements, differences between mean shifts were 0.32 V off, where 0.25 was allowed and predicting no change gives 0.44. That supports a large change's direction, and not its size. The other quantities are unchecked. No measured shift was compared for Mo. No measured shift was compared for Pb.", "limits": "There is no silicon channel, gate metal or fixed charge, and the layer was put at the interface by hand. The potentials have no explicit long-range electrostatics. PET-MAD's energies favour large dipoles more than r²SCAN's do, so it probably exaggerates differences between layers. The slab's free faces can set its gap. The melt's height is fixed by an assumed volume for each oxide, which the added thickness mostly repeats.", "note": "This is one small glass. Its step scatters from glass to glass by 0.6 to 1.2 V, depending on the layer, so only the mean of many is a prediction. A state's shares are as the DFT code divides it among the atoms, and another division would give other shares.", "zero_of_the_shifts": "The blank only adds HfO₂ to HfO₂, which should shift nothing, yet its vacuum step lies 0.26 ± 0.05 V from that of the stack with no layer, for an unknown cause. So the zero of these shifts is unsure by about that much, and those from the blank were mostly more negative than the measured ones.", "threshold_shift_of_all_cells_V": {"mean": -0.467, "standard_error": 0.072, "cells": 124, "mean_from_the_stack_with_no_layer": -0.209}, "r2SCAN": {"vacuum_step_hafnia_less_silica_eV": -1.005, "slab_gap_eV": 2.439, "highest_filled_state_shares": {"O": 0.95, "Si": 0.0, "Hf": 0.05, "Pb": 0.0, "Mo": 0.0}, "lowest_empty_state_shares": {"O": 0.38, "Si": 0.03, "Hf": 0.0, "Pb": 0.0, "Mo": 0.59}, "threshold_shift_V": -0.584, "largest_force_left_eV_per_angstrom": 0.106, "dopants": {"Mo": {"effective_coordination_number": 3.97, "oxygen_bond_angstrom": 1.788, "share_of_its_oxygens_on_Si": 0.27, "share_of_its_oxygens_on_Hf": 0.38}, "Pb": {"effective_coordination_number": 3.27, "oxygen_bond_angstrom": 2.323, "share_of_its_oxygens_on_Si": 0.14, "share_of_its_oxygens_on_Hf": 0.43}}, "Si_O_Si_bridges": 44, "oxygens_on_one_Si": 8, "O_O_bonds": 0}, "structure_from_the_learned_potentials": {"cell_angstrom": [10.5, 10.5, 31.0], "elements": "O Si O O Si O O O O O O O Si Si O O Si Si O O Si O O O O O O Si Si O Si Si O Si Si Si O Si O O O Si Si O O O O O Si Si O O Si Si O O O O O O Si O O O O Si O O O O Si O O O O Hf O O Hf O O O O O O O Hf O O O O O O Hf O O O O Hf O O O Hf Hf O O Hf Hf O O O O O O O O Hf O Hf O Hf Hf O Hf O Hf O Hf O Hf Hf O Hf O O Hf O Hf Hf O O Hf O Hf O O O Pb O O O O O O Pb Mo Mo O Mo O O O O Mo O O O O Mo O O Mo", "tags": "1110101000100111000001001001111110110001010111110001001000010100101100101222221122111122212121221122121111222111111212221222212121112121222112111111111111111111111111111111", "positions_angstrom": [[2.016, 5.399, 10.08], [1.224, 6.873, 13.852], [10.16, 1.655, 11.186], [10.174, 3.996, 5.467], [6.024, 1.663, 11.991], [6.128, 1.006, 5.945], [5.666, 1.656, 10.408], [4.032, 7.667, 8.568], [0.287, 7.834, 7.783], [8.171, 8.088, 8.132], [5.551, 0.227, 12.581], [9.475, 1.37, 5.858], [5.433, 10.312, 6.839], [2.792, 4.056, 9.64], [10.472, 6.879, 11.094], [9.727, 8.918, 10.094], [9.619, 8.668, 8.533], [2.504, 10.096, 7.101], [2.319, 4.42, 5.845], [2.261, 8.677, 6.299], [0.765, 8.012, 6.238], [6.885, 6.742, 10.249], [1.303, 0.606, 6.728], [10.314, 9.224, 5.628], [8.811, 10.035, 12.101], [5.412, 8.695, 6.522], [7.575, 3.194, 5.769], [1.576, 3.971, 13.713], [4.926, 9.289, 12.15], [3.904, 3.776, 10.763], [6.355, 6.596, 11.776], [8.698, 0.982, 11.289], [9.99, 4.07, 10.092], [4.936, 7.294, 7.264], [4.357, 4.15, 12.26], [0.456, 3.03, 10.857], [6.409, 2.52, 8.071], [6.594, 1.3, 9.132], [6.242, 6.45, 7.711], [1.716, 2.832, 9.821], [8.523, 5.543, 8.691], [1.565, 6.632, 10.979], [10.264, 0.127, 6.512], [8.041, 0.948, 9.796], [0.912, 3.707, 12.246], [2.921, 0.501, 14.643], [5.098, 5.597, 12.071], [7.483, 5.988, 12.812], [9.132, 2.937, 6.175], [0.816, 5.0, 6.099], [6.099, 10.469, 8.322], [2.187, 7.939, 10.324], [6.217, 2.586, 6.446], [9.75, 4.507, 8.565], [1.015, 5.367, 14.396], [9.269, 3.171, 7.779], [0.504, 5.069, 7.697], [4.152, 6.164, 6.388], [0.719, 6.55, 5.535], [4.353, 9.362, 10.636], [3.755, 4.588, 6.618], [3.193, 4.13, 13.397], [2.544, 9.824, 8.693], [3.454, 4.271, 8.182], [2.107, 6.612, 12.506], [7.463, 6.754, 8.704], [5.366, 2.947, 12.709], [7.637, 1.815, 12.205], [3.888, 0.28, 6.698], [4.923, 3.544, 6.12], [3.322, 8.721, 9.566], [9.679, 10.195, 7.975], [1.964, 7.888, 14.839], [2.73, 2.476, 23.513], [0.004, 2.467, 23.708], [4.134, 7.717, 24.003], [2.762, 0.718, 25.464], [8.013, 0.719, 25.464], [7.53, 6.06, 21.416], [2.305, 6.214, 17.135], [10.498, 5.964, 23.712], [8.008, 4.218, 25.479], [1.014, 5.9, 19.728], [3.513, 7.067, 19.536], [3.937, 2.266, 19.924], [3.157, 4.688, 19.489], [9.38, 4.214, 24.003], [2.758, 4.216, 25.474], [0.323, 0.712, 25.523], [9.028, 7.689, 21.838], [2.721, 5.961, 23.516], [5.553, 4.22, 18.05], [7.971, 5.962, 23.518], [5.189, 3.991, 20.016], [7.98, 2.478, 23.518], [0.004, 9.462, 23.704], [6.642, 0.718, 21.852], [6.754, 10.057, 19.553], [1.471, 2.466, 25.096], [8.01, 7.715, 25.469], [3.866, 7.626, 21.919], [5.569, 7.722, 25.533], [10.337, 0.919, 20.076], [10.357, 4.218, 20.241], [8.727, 4.46, 15.038], [9.146, 4.179, 21.884], [4.134, 4.218, 24.003], [6.722, 2.47, 25.1], [5.25, 9.466, 23.711], [5.891, 4.473, 15.081], [9.181, 0.814, 21.817], [6.433, 2.374, 19.886], [3.875, 0.714, 21.935], [3.901, 4.237, 21.804], [1.353, 4.303, 21.665], [0.319, 7.715, 25.528], [4.993, 3.292, 16.52], [5.574, 0.718, 25.526], [9.386, 7.713, 24.0], [5.566, 4.218, 25.532], [7.858, 9.579, 21.313], [4.139, 0.72, 23.999], [2.758, 7.715, 25.471], [6.718, 5.967, 25.103], [5.255, 2.471, 23.71], [7.777, 2.513, 21.424], [5.247, 5.97, 23.717], [2.733, 9.38, 21.48], [2.728, 9.465, 23.515], [2.576, 5.947, 21.24], [10.221, 7.536, 20.09], [9.479, 9.483, 20.032], [1.47, 9.462, 25.095], [6.566, 7.97, 21.196], [7.98, 9.465, 23.516], [2.542, 2.515, 21.353], [0.316, 4.214, 25.529], [9.39, 0.714, 23.998], [6.72, 9.467, 25.097], [1.357, 7.878, 21.238], [0.018, 8.053, 18.085], [1.466, 5.962, 25.1], [5.695, 7.953, 18.175], [5.302, 0.751, 20.369], [9.1, 2.551, 19.848], [1.469, 0.448, 21.154], [5.664, 1.532, 16.772], [6.662, 10.057, 17.047], [3.795, 8.896, 13.226], [6.637, 4.218, 21.556], [4.715, 9.244, 15.843], [0.069, 0.5, 18.051], [6.037, 8.11, 12.245], [1.1, 2.573, 19.912], [10.035, 2.759, 16.137], [2.105, 4.771, 17.954], [5.108, 7.754, 19.761], [10.249, 7.605, 13.495], [10.08, 8.642, 11.932], [8.916, 5.922, 19.944], [3.006, 3.556, 16.944], [9.929, 9.63, 15.72], [1.16, 2.837, 14.746], [3.23, 9.376, 14.958], [4.164, 9.516, 20.013], [7.382, 6.83, 15.566], [5.803, 6.002, 20.137], [0.363, 4.203, 17.882], [0.419, 9.499, 17.098], [0.993, 9.49, 12.114], [2.152, 9.548, 16.732], [7.356, 5.439, 14.615]]}, "structure_after_r2SCAN": {"cell_angstrom": [10.5, 10.5, 31.0], "elements": "O Si O O Si O O O O O O O Si Si O O Si Si O O Si O O O O O O Si Si O Si Si O Si Si Si O Si O O O Si Si O O O O O Si Si O O Si Si O O O O O O Si O O O O Si O O O O Si O O O O Hf O O Hf O O O O O O O Hf O O O O O O Hf O O O O Hf O O O Hf Hf O O Hf Hf O O O O O O O O Hf O Hf O Hf Hf O Hf O Hf O Hf O Hf Hf O Hf O O Hf O Hf Hf O O Hf O Hf O O O Pb O O O O O O Pb Mo Mo O Mo O O O O Mo O O O O Mo O O Mo", "tags": "1110101000100111000001001001111110110001010111110001001000010100101100101222221122111122212121221122121111222111111212221222212121112121222112111111111111111111111111111111", "positions_angstrom": [[2.048, 5.455, 10.091], [1.354, 6.999, 13.884], [10.189, 1.73, 11.211], [10.174, 3.996, 5.467], [6.06, 1.71, 11.971], [6.128, 1.006, 5.945], [5.67, 1.689, 10.398], [4.032, 7.667, 8.568], [0.287, 7.834, 7.783], [8.171, 8.088, 8.132], [5.622, 0.264, 12.55], [9.475, 1.37, 5.858], [5.433, 10.312, 6.839], [2.838, 4.115, 9.666], [10.54, 6.935, 11.137], [9.689, 8.891, 10.101], [9.619, 8.668, 8.533], [2.504, 10.096, 7.101], [2.319, 4.42, 5.845], [2.261, 8.677, 6.299], [0.765, 8.012, 6.238], [6.89, 6.757, 10.241], [1.303, 0.606, 6.728], [10.314, 9.224, 5.628], [8.862, 10.106, 12.098], [5.412, 8.695, 6.522], [7.575, 3.194, 5.769], [1.649, 4.085, 13.743], [5.0, 9.336, 12.094], [4.005, 3.91, 10.746], [6.435, 6.651, 11.786], [8.732, 1.042, 11.282], [10.028, 4.105, 10.093], [4.936, 7.294, 7.264], [4.43, 4.218, 12.265], [0.496, 3.108, 10.912], [6.409, 2.52, 8.071], [6.594, 1.3, 9.132], [6.242, 6.45, 7.711], [1.784, 2.886, 9.918], [8.523, 5.543, 8.691], [1.623, 6.684, 11.011], [10.264, 0.127, 6.512], [8.052, 0.973, 9.796], [0.912, 3.823, 12.301], [3.188, 0.649, 14.596], [5.204, 5.651, 12.151], [7.628, 6.098, 12.771], [9.132, 2.937, 6.175], [0.816, 5.0, 6.099], [6.099, 10.469, 8.322], [2.264, 7.986, 10.371], [6.217, 2.586, 6.446], [9.75, 4.507, 8.565], [1.171, 5.495, 14.466], [9.269, 3.171, 7.779], [0.504, 5.069, 7.697], [4.152, 6.164, 6.388], [0.719, 6.55, 5.535], [4.449, 9.402, 10.571], [3.755, 4.588, 6.618], [3.255, 4.206, 13.381], [2.544, 9.824, 8.693], [3.454, 4.271, 8.182], [2.193, 6.668, 12.525], [7.463, 6.754, 8.704], [5.39, 2.976, 12.701], [7.668, 1.892, 12.176], [3.888, 0.28, 6.698], [4.923, 3.544, 6.12], [3.366, 8.75, 9.561], [9.679, 10.195, 7.975], [2.094, 8.068, 14.816], [2.903, 2.839, 23.367], [0.177, 2.831, 23.562], [4.307, 8.08, 23.857], [2.935, 1.082, 25.318], [8.187, 1.082, 25.319], [7.72, 6.408, 21.271], [2.445, 6.576, 17.034], [10.671, 6.327, 23.566], [8.181, 4.581, 25.333], [1.196, 6.247, 19.583], [3.694, 7.411, 19.39], [4.123, 2.631, 19.784], [3.345, 5.049, 19.341], [9.554, 4.578, 23.858], [2.931, 4.579, 25.328], [0.496, 1.076, 25.377], [9.212, 8.049, 21.684], [2.894, 6.325, 23.37], [5.709, 4.489, 17.897], [8.144, 6.325, 23.372], [5.381, 4.348, 19.877], [8.153, 2.841, 23.372], [0.177, 9.825, 23.558], [6.819, 1.069, 21.697], [6.988, 10.431, 19.406], [1.644, 2.83, 24.95], [8.183, 8.078, 25.323], [4.049, 7.986, 21.764], [5.742, 8.085, 25.387], [10.544, 1.26, 19.953], [10.539, 4.568, 20.1], [8.984, 4.596, 14.957], [9.319, 4.542, 21.734], [4.307, 4.582, 23.857], [6.895, 2.833, 24.954], [5.423, 9.83, 23.566], [6.155, 4.467, 15.007], [9.366, 1.164, 21.677], [6.628, 2.743, 19.748], [4.072, 1.08, 21.779], [4.081, 4.608, 21.655], [1.531, 4.663, 21.524], [0.492, 8.079, 25.382], [5.112, 3.441, 16.47], [5.747, 1.082, 25.38], [9.559, 8.076, 23.854], [5.74, 4.581, 25.386], [8.046, 9.933, 21.164], [4.312, 1.083, 23.854], [2.931, 8.078, 25.325], [6.891, 6.33, 24.958], [5.428, 2.834, 23.565], [7.965, 2.868, 21.279], [5.42, 6.333, 23.571], [2.928, 9.747, 21.338], [2.901, 9.829, 23.369], [2.755, 6.296, 21.095], [10.4, 7.89, 19.933], [9.671, 9.84, 19.881], [1.643, 9.826, 24.95], [6.741, 8.324, 21.063], [8.153, 9.829, 23.37], [2.731, 2.866, 21.212], [0.489, 4.577, 25.384], [9.564, 1.078, 23.852], [6.893, 9.83, 24.952], [1.551, 8.267, 21.039], [0.168, 8.386, 17.92], [1.639, 6.325, 24.954], [5.883, 8.345, 18.06], [5.499, 1.116, 20.197], [9.296, 2.881, 19.701], [1.658, 0.812, 21.046], [5.674, 1.67, 16.915], [6.888, 10.308, 16.983], [3.83, 8.961, 13.127], [6.819, 4.574, 21.423], [5.002, 9.36, 15.634], [0.452, 0.791, 17.96], [6.118, 8.171, 12.23], [1.293, 2.923, 19.783], [10.183, 2.95, 16.217], [2.262, 5.119, 17.828], [5.28, 8.094, 19.639], [10.377, 7.711, 13.518], [10.128, 8.707, 11.937], [9.098, 6.276, 19.795], [3.148, 3.908, 16.803], [10.356, 10.036, 15.551], [1.267, 2.944, 14.786], [3.45, 9.51, 14.89], [4.373, 9.868, 19.877], [7.551, 6.881, 15.554], [6.007, 6.352, 19.971], [0.513, 4.548, 17.782], [0.746, 9.796, 16.978], [1.03, 9.585, 12.006], [2.501, 9.711, 16.724], [7.57, 5.518, 14.568]]}, "run_times": ["melt and quench of 2 cells with the learned potential PET-MAD, 64 runs (172 atoms): 2,298 to 9,386 s each on 4 vCPUs (AMD EPYC, Intel Xeon).", "r²SCAN relaxation, 128 runs (172 atoms): 112 to 1,208 s each on 16 vCPUs (AMD EPYC, Intel Xeon).", "HSE06 single point, 4 runs (172 atoms): 526 to 946 s each on 16 vCPUs (AMD EPYC, Intel Xeon)."]}